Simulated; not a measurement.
{"formula": "Mg2Si", "space_group": "Fm-3m", "property": "sound speeds, the Debye temperature, and rough estimates of the thermal conductivity", "method": {"name": "Christoffel's equation for sound, starting from the crystal as relaxed in rVV10", "program": "VASP 6.6.1", "run_in": "rVV10", "by_quantity": ["Debye temperature, longitudinal speed of sound, transverse speed of sound: rVV10, from the elastic constants"], "in_general": "The elastic constants, from strained cells in the ground state's own method, give the speeds and the Debye temperature. Cahill's model gives the conductivity of a glass, and Slack's formula a rough one for the crystal, with no scattering calculated and the anharmonicity guessed from Poisson's ratio. In our test on 51 measured crystals, with r²SCAN's elastic constants, Slack's was typically off by a factor of 2.6, either way. The ground state's own program gives the stresses. Our own scripts fit the elastic constants to them, and apply the published formulas."}, "structure": {"cell": {"a": 6.359}, "sites": [["Mg", "8c", 0.25, 0.25, 0.25], ["Si", "4a", 0, 0, 0]], "relaxed_in": "rVV10", "starting_structure": "a measured one from the Crystallography Open Database"}, "values": {"longitudinal_sound_speed_of_a_polycrystal_in_km/s": 7.57, "shear_sound_speed_of_a_polycrystal_in_km/s": 4.77, "Debye_mean_of_the_sound_speeds_in_km/s": 5.25, "highest_sound_speed_in_any_direction_in_km/s": 7.6, "lowest_sound_speed_in_any_direction_in_km/s": 4.75, "acoustic_impedance_of_a_polycrystal_in_MRayl": 15.0, "Debye_temperature_from_the_elastic_constants_in_K": 563, "least_lattice_thermal_conductivity_at_300_K_by_Cahill's_model_in_W/(m_K)": 1.03, "lattice_thermal_conductivity_at_300_K_by_Slack's_formula_in_W/(m_K)": 48.9}, "notes_on_the_results": {"notes": ["Sound, from the elastic constants by VASP's rVV10: in a polycrystal 7.57 km/s lengthwise and 4.77 in shear, from a bulk modulus of 53.3 GPa, a shear modulus of 45.1 GPa and a density of 1.98 g/cm³. Its acoustic impedance is 15.0 MRayl.", "The three waves' speeds in km/s are 7.60, 4.75 and 4.75 along a. Over all directions they range from 4.75 to 7.60.", "Debye temperature: 563 K, from a mean speed of 5.25 km/s, which is over the single crystal's directions and weights the slowest waves most.", "Cahill's model gives 1.03 W/(m K) at 300 K for the conductivity that its lattice would have as a glass, which is roughly the least that it could have.", "Slack's formula gives 49 W/(m K) at 300 K, for 3 atoms in the primitive cell and a Grüneisen parameter of 1.18, which is only guessed from Poisson's ratio, 0.17. No scattering of phonons was calculated."]}, "run_times": {"this_calculation": ["The learned potential PET-OMat, finite-difference Hessian to precondition DFT's relaxation, 2 runs (3 atoms): 8 to 9 s each on 4 vCPUs (AMD EPYC).", "VASP, rVV10 relaxation in a fixed cell for the elastic constants, 2 runs (3 atoms, 17×17×17 k-mesh): 2.4 min (3 steps) and 5.4 min (2 steps) on 16 vCPUs (AMD EPYC).", "Together these used 2.1 vCPU-hours."]}}